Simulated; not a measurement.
{"formula": "AgNiIrF6", "space_group": "P-31c", "property": "Raman spectrum", "method": {"name": "harmonic modes at Γ, from force constants by displacements in r²SCAN+U, and Raman tensors by perturbation theory in PBEsol, with Placzek's formula for a powder's areas at 532 nm and 300 K, off resonance", "program": "The DFT code, with our own scripts for the modes, their symmetries and their areas", "known_error": "In our tests on 11 magnets with a gap, ten of them with a U, half of 62 measured Raman lines were met within 1.2%, and nine in ten within 3.8%."}, "notes": ["Strongest means of largest area. Widths aren't calculated, and a narrow line may stand taller.", "At third order the DFT code takes a magnet only in a GGA without a U, whose gap is usually far too narrow, and the response may then be several times too large. So the lines' areas, the permittivity and any longitudinal frequency are unsettled, and nothing that rests on them counts as a value.", "Only a few kinds of bond are examined in naming a mode's motion, so it may also stretch others.", "Scattering by magnons is left out.", "The values leave out spin–orbit coupling.", "The remaining notes are on the crystal's structure and ground state.", "In our tests on five chlorides and bromides, the gap in r²SCAN with a U was up to 1.5 eV too narrow. We have tested no fluoride, whose gap may be several eV too narrow.", "With spin–orbit coupling a gap in r²SCAN+U is usually too narrow, so it needn't be nearer the real one than the gap without.", "r²SCAN+U can choose the wrong magnetic order, or give one to a crystal that really has none."], "caution": "Some of these results are doubtful; see the notes after them.", "values": {"lines_allowed_by_symmetry": 11, "strongest_line_cm-1": null, "strongest_line_percent_of_area": null, "strongest_line_efficiency_1e-9_per_cm_per_sr": null, "total_efficiency_1e-9_per_cm_per_sr": null, "lines": [{"frequency_cm-1": 41, "symmetry": "Eg", "area_percent_of_strongest": null, "kinetic_energy_and_motion": "Ir 54%, F 31%, Ni 15%"}, {"frequency_cm-1": 158, "symmetry": "Eg", "area_percent_of_strongest": null, "kinetic_energy_and_motion": "F 99%"}, {"frequency_cm-1": 194, "symmetry": "Eg", "area_percent_of_strongest": null, "kinetic_energy_and_motion": "F 83%, Ni 17%"}, {"frequency_cm-1": 209, "symmetry": "A1g", "area_percent_of_strongest": null, "kinetic_energy_and_motion": "F 100%"}, {"frequency_cm-1": 226, "symmetry": "Eg", "area_percent_of_strongest": null, "kinetic_energy_and_motion": "Ni 40%, F 35%, Ir 25%"}, {"frequency_cm-1": 308, "symmetry": "Eg", "area_percent_of_strongest": null, "kinetic_energy_and_motion": "F 99%; stretches Ni–F"}, {"frequency_cm-1": 386, "symmetry": "Eg", "area_percent_of_strongest": null, "kinetic_energy_and_motion": "F 72%, Ni 27%; stretches Ni–F"}, {"frequency_cm-1": 420, "symmetry": "A1g", "area_percent_of_strongest": null, "kinetic_energy_and_motion": "F 100%; stretches Ni–F"}, {"frequency_cm-1": 461, "symmetry": "Eg", "area_percent_of_strongest": null, "kinetic_energy_and_motion": "F 81%, Ir 19%; stretches Ir–F"}, {"frequency_cm-1": 492, "symmetry": "Eg", "area_percent_of_strongest": null, "kinetic_energy_and_motion": "F 100%; stretches Ir–F"}, {"frequency_cm-1": 525, "symmetry": "A1g", "area_percent_of_strongest": null, "kinetic_energy_and_motion": "F 100%; stretches Ir–F"}], "optical_modes_by_where_symmetry_allows_them": {"Raman": "3A1g + 8Eg", "infrared": "5A2u + 9Eu", "neither Raman nor infrared": "4A1u + 5A2g"}, "mean_electronic_permittivity_in_PBEsol": null}, "structure": {"cell": {"a": 5.334, "c": 10.361}, "sites": [["Ag", "2b", 0, 0, 0], ["Ni", "2c", "1/3", "2/3", 0.25], ["Ir", "2d", "2/3", "1/3", 0.25], ["F", "12i", -0.0001, 0.3557, 0.6482]], "relaxed_in": "r²SCAN+U (U = 2.4 eV on Ni)", "starting_structure": "a calculated one from the Alexandria database"}, "ground_state": {"method": "r²SCAN+U", "program": "dft", "energy_above_hull_meV_per_atom": 51, "magnetic_order": "antiferromagnetic", "kind_of_order_is_decided_in_this_method": false}, "notes_on_the_results": {"notes": ["Its lines under 50 cm⁻¹ aren't counted among the strongest, in the shares or in the efficiencies. They lie close to the laser's own line, and their areas go nearly as the inverse square of an unsure frequency. As calculated, and in percent of the strongest line above 50 cm⁻¹, the area is under 1 at 41 cm⁻¹.", "By the unsettled areas, the line of largest area above 50 cm⁻¹, at 420 cm⁻¹ and of symmetry A1g, has an efficiency of 3762 × 10⁻⁹ per cm and steradian, and 61% of the area of all the lines above 50 cm⁻¹. Together, they have 6208 × 10⁻⁹ per cm and steradian.", "In the vibration at 420 cm⁻¹, with the largest move of an atom taken as 0.1 Å, the first-order changes of length include +0.10 Å for Ni–F (2.02 Å long).", "With a least direct gap of only 1.05 eV in PBEsol, the Raman strengths are rough, and in our test a gap of 1.2 eV gave ZnO the wrong strongest line. They grow fast as a gap narrows, so any error in the gap shows in them, and a laser of 2.33 eV that is near the real gap, or above it, gives other strengths, by resonance.", "A separate calculation of its harmonic spectrum, by frozen waves, found no imaginary mode at its own wavevectors.", "The remaining notes are on the crystal's structure and ground state.", "The magnetic order is undecided, since the lowest states are too close to rank with confidence.", "The gap depends on the order: in r²SCAN+U and on the same k-points, another state, with a net moment of 2.0 μB per formula unit, has a gap that is 0.05 eV narrower."]}, "run_times": {"this_property": ["r²SCAN+U finite-difference Γ-point phonons with their ground state (18 atoms, 75 k-points, spin-polarised): 5.9 min on 16 vCPUs (Intel Xeon).", "PBEsol single point, 3 runs (18 atoms, spin-polarised): from 15 s (48 k-points) to 42 s (196 k-points) on 4 vCPUs (Intel Xeon), summing to 96 s.", "PBEsol DFPT Raman tensors and χ⁽²⁾ with their ground state (18 atoms, 75 k-points, 144-point k-mesh for the field's response in a reduced basis, spin-polarised): 1.7 h on 16 vCPUs (Intel Xeon).", "PBEsol single point with band energies, 3 runs (18 atoms, 196 k-points, spin-polarised): from 9 s (bands at 28 k-points) to 12 s (bands at 48 k-points) on 16 vCPUs (AMD EPYC), summing to 32 s.", "Together these used 29 vCPU-hours."]}}